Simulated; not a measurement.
{"material": "amorphous SiO₂/largely crystalline HfO₂ with an oxide layer of 75% Ga and 25% Y", "family": "dipole layers between amorphous silica and largely crystalline hafnia", "design": {"dopant": "Ga", "codopant": "Y", "share": 25}, "added_cations_1e14_per_cm2": {"Ga": 5.44, "Y": 1.81}, "method": "Learned potentials made this structure. NEP89 quenched the two films, and PET-MAD relaxed them, and then, with every mass set to 25 u, melted the middle of the stack at 5000 K, held it at 3200 K for 4.5 ps, cooled it to 1400 K in 9 ps and then to 100 K, and relaxed it. r²SCAN at 500 eV (PAW, Γ point, dipole correction) then relaxed it for up to 12 steps, towards 0.12 eV/Å. Atoms tagged 0 stayed where the potentials put them, and those tagged 2 moved as one body. The undoped stacks' and crystalline oxides' values were calculated beforehand in the DFT code, with the same PAW files. A threshold shift is the vacuum step of a blank, which is the same stack with a layer of HfO₂, less this stack's.", "check_against_measurements": "This method missed its check: for six elements, differences between mean shifts were 0.32 V off, where 0.25 was allowed and predicting no change gives 0.44. That supports a large change's direction, and not its size. The other quantities are unchecked. No measured shift was compared for Ga. Measured with Y alone, in other stacks: −0.14 V for 0.1 nm of its oxide, and −0.22 V for 0.7 nm (Zheng et al., IEEE Transactions on Electron Devices, 2022).", "limits": "There is no silicon channel, gate metal or fixed charge, and the layer was put at the interface by hand. The potentials have no explicit long-range electrostatics. PET-MAD's energies favour large dipoles more than r²SCAN's do, so it probably exaggerates differences between layers. The slab's free faces can set its gap. The melt's height is fixed by an assumed volume for each oxide, which the added thickness mostly repeats.", "note": "This is one small glass. Its step scatters from glass to glass by 0.6 to 1.2 V, depending on the layer, so only the mean of many is a prediction. A state's shares are as the DFT code divides it among the atoms, and another division would give other shares.", "zero_of_the_shifts": "The blank only adds HfO₂ to HfO₂, which should shift nothing, yet its vacuum step lies 0.26 ± 0.05 V from that of the stack with no layer, for an unknown cause. So the zero of these shifts is unsure by about that much, and those from the blank were mostly more negative than the measured ones. This layer's mean shift is negative from the blank and positive from the stack with no layer, so the calculation doesn't show which way it moves a threshold.", "threshold_shift_of_all_cells_V": {"mean": -0.03, "standard_error": 0.063, "cells": 128, "mean_from_the_stack_with_no_layer": 0.234}, "r2SCAN": {"vacuum_step_hafnia_less_silica_eV": 0.054, "slab_gap_eV": 3.761, "highest_filled_state_shares": {"O": 0.96, "Si": 0.0, "Hf": 0.04, "Ga": 0.0, "Y": 0.0}, "lowest_empty_state_shares": {"O": 0.61, "Si": 0.11, "Hf": 0.05, "Ga": 0.19, "Y": 0.04}, "threshold_shift_V": -1.908, "largest_force_left_eV_per_angstrom": 0.087, "dopants": {"Ga": {"effective_coordination_number": 4.38, "oxygen_bond_angstrom": 1.895, "share_of_its_oxygens_on_Si": 0.33, "share_of_its_oxygens_on_Hf": 0.81}, "Y": {"effective_coordination_number": 4.61, "oxygen_bond_angstrom": 2.26, "share_of_its_oxygens_on_Si": 0.33, "share_of_its_oxygens_on_Hf": 0.78}}, "Si_O_Si_bridges": 40, "oxygens_on_one_Si": 15, "O_O_bonds": 0}, "structure_from_the_learned_potentials": {"cell_angstrom": [10.5, 10.5, 29.0], "elements": "O O O O O O O O O O Si O O Si O Si O Si Si Si O O Si O Si Si O O O O O O O O O Si Si Si Si O O O O Si Si Si Si O O O O O O Si O Si Si Si O Si Si O O O Si O O O O O O O Hf O O Hf O O O Hf Hf O Hf O Hf Hf Hf Hf O Hf O O Hf O O O Hf Hf Hf O O O O O O O O O O O O Hf Hf O Hf Hf O O O Hf O O Hf O O O O O Hf O O O O O O Hf O O Hf O O O O Hf O O Ga O O O Ga O O O Ga O O Y Ga Y O Ga O Ga", "tags": "00000010100110011001011100111000000101111111001101010010101110101011111111121122221111221121212211222221111222121122121111112121212212212211222211111111111111111111", "positions_angstrom": [[5.554, 1.892, 6.341], [6.562, 4.452, 5.832], [10.26, 9.547, 7.778], [0.335, 1.472, 8.897], [4.855, 10.169, 7.705], [3.696, 0.195, 5.364], [2.912, 0.757, 14.649], [0.95, 10.071, 5.451], [0.555, 5.625, 13.117], [6.982, 8.707, 7.806], [5.445, 3.518, 6.635], [9.912, 5.303, 15.474], [4.58, 9.941, 12.407], [2.313, 3.588, 6.268], [0.058, 5.784, 8.044], [3.314, 7.405, 9.509], [5.535, 3.12, 15.099], [0.138, 5.9, 6.429], [1.889, 1.726, 8.5], [6.016, 4.782, 11.697], [4.656, 7.613, 8.61], [1.885, 7.627, 8.714], [2.209, 10.033, 15.454], [8.016, 3.608, 9.517], [2.177, 0.62, 5.825], [10.296, 10.442, 9.107], [6.852, 3.388, 11.829], [2.807, 1.778, 9.855], [8.952, 1.925, 11.457], [8.821, 9.131, 5.748], [3.919, 3.954, 6.177], [5.776, 3.847, 8.225], [0.394, 7.495, 6.079], [2.238, 0.575, 7.433], [6.264, 9.827, 5.565], [5.952, 9.518, 11.618], [7.304, 8.705, 6.193], [2.604, 2.17, 11.449], [0.976, 6.376, 9.267], [1.138, 3.508, 14.797], [8.827, 10.442, 9.813], [6.548, 5.576, 10.357], [3.623, 8.047, 10.887], [3.006, 5.066, 11.459], [7.601, 5.665, 6.275], [6.919, 4.729, 9.029], [8.648, 0.348, 11.388], [6.257, 8.058, 12.19], [7.612, 5.646, 7.897], [4.501, 4.52, 11.273], [9.173, 5.46, 5.828], [9.817, 10.139, 12.256], [2.057, 3.175, 7.816], [10.387, 9.056, 6.235], [0.842, 9.803, 10.157], [5.102, 0.3, 6.221], [9.924, 5.887, 12.012], [5.566, 8.991, 8.571], [3.078, 6.168, 12.609], [0.878, 10.171, 11.748], [8.313, 3.323, 11.082], [7.103, 7.134, 5.738], [8.218, 4.195, 20.021], [1.957, 2.213, 5.402], [0.778, 5.111, 14.645], [1.336, 4.87, 5.918], [5.812, 9.571, 10.027], [8.808, 6.869, 12.59], [3.909, 2.131, 12.408], [0.122, 6.449, 10.613], [2.592, 5.787, 9.916], [7.18, 0.03, 11.968], [7.323, 7.43, 13.738], [2.074, 3.749, 11.515], [8.419, 7.378, 20.025], [1.284, 7.192, 22.103], [5.321, 7.9, 17.167], [10.144, 9.833, 18.734], [8.283, 5.827, 23.579], [10.034, 4.527, 23.208], [4.786, 1.943, 22.106], [4.786, 5.824, 23.575], [10.081, 1.078, 19.481], [1.383, 1.783, 20.005], [2.979, 2.91, 19.264], [6.79, 1.692, 16.102], [6.532, 9.776, 23.205], [6.536, 4.531, 23.206], [10.325, 8.061, 16.767], [6.385, 0.819, 19.284], [6.532, 8.303, 21.813], [1.161, 7.193, 19.978], [1.283, 1.941, 22.107], [9.889, 5.84, 18.169], [1.282, 8.632, 23.628], [8.282, 0.574, 23.583], [6.61, 7.596, 19.108], [10.052, 7.844, 18.889], [10.032, 9.778, 23.206], [3.034, 3.053, 21.822], [10.034, 3.053, 21.82], [8.28, 8.633, 23.625], [4.787, 3.384, 23.632], [8.187, 1.477, 19.959], [7.349, 5.98, 15.389], [6.518, 5.56, 18.27], [1.675, 4.456, 19.561], [4.78, 0.574, 23.578], [10.034, 8.303, 21.816], [3.034, 8.304, 21.816], [2.225, 8.52, 14.732], [8.283, 7.191, 22.101], [3.001, 6.149, 19.52], [1.437, 1.18, 11.976], [4.783, 7.192, 22.101], [3.035, 4.527, 23.208], [3.294, 9.559, 16.619], [1.284, 5.823, 23.576], [2.595, 6.905, 17.798], [6.351, 4.004, 19.44], [10.087, 2.784, 18.257], [2.909, 2.771, 17.357], [10.08, 4.506, 19.539], [4.283, 4.489, 19.381], [8.284, 3.384, 23.632], [6.406, 9.448, 19.439], [10.031, 5.775, 21.62], [6.668, 2.656, 17.97], [8.284, 1.941, 22.108], [4.872, 2.024, 19.929], [1.283, 3.381, 23.636], [3.026, 0.526, 21.621], [8.156, 3.054, 15.155], [3.034, 5.776, 21.622], [10.029, 0.525, 21.623], [3.306, 7.282, 16.071], [4.783, 8.632, 23.629], [6.531, 0.526, 21.622], [3.416, 8.152, 12.928], [4.752, 7.112, 19.971], [1.28, 0.573, 23.58], [6.535, 5.776, 21.618], [6.536, 3.054, 21.819], [3.032, 9.779, 23.206], [7.963, 7.646, 17.535], [8.636, 0.714, 16.299], [6.034, 6.267, 16.658], [2.127, 5.766, 15.251], [5.899, 0.317, 17.337], [6.322, 5.441, 13.156], [9.521, 9.565, 15.98], [4.505, 5.553, 16.004], [8.342, 8.663, 14.826], [4.825, 8.099, 14.6], [6.899, 4.275, 14.577], [0.686, 0.08, 15.781], [5.735, 0.393, 14.836], [10.115, 2.428, 16.046], [9.128, 6.589, 16.51], [3.363, 3.733, 15.541], [9.275, 4.462, 11.655], [4.415, 0.859, 13.611], [1.756, 9.08, 12.447], [5.156, 9.536, 16.157]]}, "structure_after_r2SCAN": {"cell_angstrom": [10.5, 10.5, 29.0], "elements": "O O O O O O O O O O Si O O Si O Si O Si Si Si O O Si O Si Si O O O O O O O O O Si Si Si Si O O O O Si Si Si Si O O O O O O Si O Si Si Si O Si Si O O O Si O O O O O O O Hf O O Hf O O O Hf Hf O Hf O Hf Hf Hf Hf O Hf O O Hf O O O Hf Hf Hf O O O O O O O O O O O O Hf Hf O Hf Hf O O O Hf O O Hf O O O O O Hf O O O O O O Hf O O Hf O O O O Hf O O Ga O O O Ga O O O Ga O O Y Ga Y O Ga O Ga", "tags": "00000010100110011001011100111000000101111111001101010010101110101011111111121122221111221121212211222221111222121122121111112121212212212211222211111111111111111111", "positions_angstrom": [[5.554, 1.892, 6.341], [6.562, 4.452, 5.832], [10.26, 9.547, 7.778], [0.335, 1.472, 8.897], [4.855, 10.169, 7.705], [3.696, 0.195, 5.364], [2.656, 0.477, 14.545], [0.95, 10.071, 5.451], [0.364, 5.558, 13.2], [6.982, 8.707, 7.806], [5.445, 3.518, 6.635], [9.763, 5.066, 15.598], [4.501, 9.934, 12.377], [2.313, 3.588, 6.268], [0.058, 5.784, 8.044], [3.288, 7.409, 9.491], [5.255, 2.968, 15.093], [0.138, 5.9, 6.429], [1.889, 1.726, 8.5], [5.906, 4.694, 11.641], [4.656, 7.613, 8.61], [1.843, 7.637, 8.725], [1.922, 9.79, 15.366], [8.018, 3.604, 9.492], [2.177, 0.62, 5.825], [10.296, 10.442, 9.107], [6.73, 3.297, 11.716], [2.784, 1.767, 9.866], [8.848, 1.863, 11.46], [8.821, 9.131, 5.748], [3.919, 3.954, 6.177], [5.776, 3.847, 8.225], [0.394, 7.495, 6.079], [2.238, 0.575, 7.433], [6.264, 9.827, 5.565], [5.868, 9.465, 11.633], [7.304, 8.705, 6.193], [2.484, 2.179, 11.444], [0.955, 6.365, 9.286], [0.936, 3.332, 14.777], [8.814, 10.42, 9.791], [6.487, 5.542, 10.353], [3.566, 8.016, 10.884], [2.919, 5.042, 11.417], [7.601, 5.665, 6.275], [6.919, 4.729, 9.029], [8.594, 0.278, 11.375], [6.071, 7.982, 12.204], [7.612, 5.646, 7.897], [4.395, 4.465, 11.193], [9.173, 5.46, 5.828], [9.768, 10.083, 12.242], [2.057, 3.175, 7.816], [10.387, 9.056, 6.235], [0.823, 9.784, 10.157], [5.102, 0.3, 6.221], [9.818, 5.825, 12.017], [5.566, 8.991, 8.571], [2.943, 6.128, 12.572], [0.824, 10.182, 11.745], [8.232, 3.263, 11.062], [7.103, 7.134, 5.738], [7.809, 4.062, 20.062], [1.957, 2.213, 5.402], [0.592, 4.935, 14.684], [1.336, 4.87, 5.918], [5.792, 9.548, 10.032], [8.674, 6.824, 12.506], [3.72, 2.126, 12.482], [0.101, 6.363, 10.641], [2.553, 5.77, 9.868], [7.15, -0.092, 11.977], [7.188, 7.299, 13.703], [1.952, 3.753, 11.449], [8.001, 7.226, 20.009], [0.855, 7.052, 22.111], [4.916, 7.793, 17.235], [9.74, 9.669, 18.774], [7.855, 5.687, 23.587], [9.605, 4.388, 23.216], [4.358, 1.803, 22.114], [4.358, 5.684, 23.584], [9.655, 0.919, 19.487], [0.938, 1.65, 20.013], [2.572, 2.743, 19.311], [6.509, 1.554, 16.143], [6.103, 9.636, 23.213], [6.108, 4.391, 23.214], [9.89, 7.909, 16.859], [5.993, 0.679, 19.312], [6.104, 8.164, 21.822], [0.802, 7.078, 19.984], [0.854, 1.802, 22.116], [9.512, 5.698, 18.24], [0.854, 8.492, 23.636], [7.853, 0.434, 23.591], [6.153, 7.441, 19.162], [9.688, 7.687, 18.983], [9.603, 9.638, 23.214], [2.606, 2.913, 21.83], [9.606, 2.914, 21.828], [7.852, 8.493, 23.634], [4.359, 3.244, 23.641], [7.78, 1.364, 19.978], [7.185, 5.84, 15.31], [6.02, 5.398, 18.314], [1.264, 4.308, 19.593], [4.352, 0.434, 23.586], [9.605, 8.163, 21.824], [2.605, 8.165, 21.824], [1.992, 8.256, 14.681], [7.855, 7.052, 22.109], [2.599, 5.971, 19.527], [1.266, 1.233, 11.915], [4.354, 7.052, 22.11], [2.606, 4.388, 23.216], [2.953, 9.377, 16.594], [0.856, 5.683, 23.585], [2.257, 6.625, 17.748], [5.951, 3.861, 19.462], [9.682, 2.643, 18.258], [2.548, 2.662, 17.393], [9.672, 4.302, 19.561], [3.866, 4.32, 19.474], [7.856, 3.245, 23.641], [6.317, 9.318, 19.356], [9.602, 5.635, 21.629], [6.299, 2.498, 18.004], [7.855, 1.801, 22.116], [4.426, 1.834, 19.943], [0.855, 3.241, 23.644], [2.598, 0.386, 21.63], [7.849, 2.951, 15.197], [2.605, 5.637, 21.63], [9.601, 0.385, 21.631], [3.092, 7.108, 16.101], [4.355, 8.492, 23.637], [6.102, 0.386, 21.63], [3.34, 8.103, 12.942], [4.312, 7.024, 19.986], [0.852, 0.433, 23.588], [6.107, 5.636, 21.626], [6.108, 2.914, 21.827], [2.604, 9.639, 23.214], [7.428, 7.292, 17.412], [8.37, 0.6, 16.333], [5.913, 6.28, 16.667], [1.96, 5.561, 15.262], [5.524, 0.205, 17.354], [6.148, 5.314, 13.115], [9.246, 9.444, 15.981], [4.406, 5.482, 15.926], [8.122, 8.578, 14.774], [4.634, 8.064, 14.623], [6.583, 4.168, 14.61], [0.406, -0.169, 15.684], [5.476, 0.291, 14.873], [9.814, 2.388, 16.031], [8.847, 6.366, 16.552], [3.154, 3.639, 15.623], [9.171, 4.395, 11.679], [4.201, 0.788, 13.627], [1.769, 9.169, 12.458], [4.83, 9.423, 16.177]]}, "run_times": ["melt and quench of 2 cells with the learned potential PET-MAD, 64 runs (164 atoms): 2,656 to 9,174 s each on 4 vCPUs (AMD EPYC, Intel Xeon).", "r²SCAN relaxation, 128 runs (164 atoms): 116 to 869 s each on 16 vCPUs (AMD EPYC, Intel Xeon).", "HSE06 single point, 4 runs (164 atoms): 796 to 1,583 s each on 16 vCPUs (Intel Xeon)."]}